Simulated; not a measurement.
{"title": "Dissociative adsorption, on bare TiN(100): SiMe₃(NMe₂) dissociates at its bond to NMe₂", "sort": "dissociative adsorption", "process": "Steps of this sort occur in an inhibitor's adsorption for area-selective deposition. These molecules and this surface are one of many combinations that were calculated for comparison, and need not be a working process.", "equation": "SiMe₃(NMe₂) → SiMe₃* + NMe₂*", "notation": "A star marks what is bound to the surface. Me is methyl and NMe₂ is dimethylamido.", "surface": "bare TiN(100)", "molecules": ["SiMe₃(NMe₂), (dimethylamino)trimethylsilane (DMATMS)"], "series": [{"series": "on several surfaces: SiMe₃(NMe₂) dissociates at its bond to NMe₂", "what_changes": "the surface", "here": "bare TiN(100)"}, {"series": "on bare TiN(100): SiMe₃L dissociates at its bond to L", "what_changes": "the ligand L", "here": "NMe₂"}, {"series": "on bare TiN(100): a precursor of Si dissociates at its bond to NMe₂", "what_changes": "the rest of the precursor", "here": "SiMe₃(NMe₂)"}], "method": {"slab": "The slab was cut from the bulk crystal, with 4 atomic layers. The lowest 2 are held at the bulk's places. The cell has r²SCAN+rVV10's own lattice constants. For this record DFT relaxed all but the 52 held atoms of the slab's 104 (Ti₅₂N₅₂), in a periodic cell of 10.77 by 10.77 Å at 90° (1.16 nm²) that is 25 Å high.", "dft": "Plane-wave PAW DFT in our DFT code, with a cutoff of 510 eV (around which the plane waves fade out), a 3×3 mesh of k-points centred on Γ, Gaussian smearing of 0.2 eV and a dipole correction. Each gas is one molecule in a box, at the same cutoff. Structures were converged on r²SCAN+rVV10's own forces, to 0.03 eV/Å unless a doubt says otherwise, by our optimiser, in which a learned potential only chooses the next point. Each energy is then a single point with a search for lower electronic states, magnetic ones included. The values in rev-vdW-DF2 and RPBE are such single points on r²SCAN+rVV10's structures, and not those methods' own minima or saddles. RPBE has no dispersion term, so can put a state that dispersion binds, as it does a large adsorbed molecule, far too high.", "search": "Paths were searched with the potential PET-MAD (PET-MAD-S 1.6, learned from r²SCAN without spin), with D3(BJ) added. From 4 choices of reacting atoms it relaxed 192 poses with the bonds half made, tried to climb from 32 of them to saddles, and drove the bonds from 20 other starts, and found 24 paths, repeats included. The choices were of these sorts: with the molecule's Si brought to an N atom bonded to five Ti, and its N to a Ti atom bonded to five N; over one Ti atom; with the molecule's Si brought to a Ti atom bonded to five N, and its N to a Ti atom bonded to five N; with only the ligand brought to a Ti atom bonded to five N. A second learned potential made 170 further searches for saddles and relaxed 200 poses of the adsorbed gas. The path that is given began as the second potential's proposal. 7 of the lowest paths were then tried in DFT. The record gives one that runs downhill from the gas if there is one, and otherwise the lowest, preferring those without side reactions. Each saddle has a negative curvature in DFT, and was followed down on both sides. A lower path, or another reaction altogether, may exist. Any barrier between the gas and the path's start wasn't searched for in DFT.", "zero_point_terms": "They are harmonic, from the vibrations of 13 atoms at and around the reacting bonds, with all the others held. Each is for r²SCAN+rVV10's own states, and needn't suit a method whose value is between others. None is given for a value whose free molecule isn't wholly among those atoms. ", "warnings": "The optimiser's points go through the program's interface for dynamics, which can warn of a trajectory's energy whenever the search jumps to an unrelated structure. A real change of electronic state at a given structure shows against its single point, and is then listed as a doubt."}, "known_errors": ["This sort of step missed our check against measurements. Against 10 barriers from the gas to the dissociation of H₂, CH₄ and NH₃ on elemental metals, derived from experiments, r²SCAN+rVV10 was off by 0.34 eV on average (55% of their mean size), and too low in 9. Of 24 differences over 0.3 eV between those cases, r²SCAN+rVV10 had the right sign in 24, and was off by 0.26 eV (35%) on average. Most of the references are for a rigid face, where ours relaxes. That of H₂ on Ru is on the way in from the gas, where ours is a later saddle. No precursor was checked.", "In 97 random steps of this kind, searched with one potential, a second search with twice the tries found a path more than 0.1 eV lower, or one with no barrier, in 16, where barriers averaged 0.9 eV. Three slower ones hadn't ended, and neither search can find a mechanism that wasn't among its routes.", "On our structures, mostly of non-metals, VASP's single points repeated 133 of r²SCAN+rVV10's barriers to 0.008 eV on average (1% of their mean size), and 159 reaction energies to 0.012 eV (1%). A finer k-mesh moved such values by under 0.01 eV on average (under 1%), and by 0.17 eV at most.", "Reactions weren't tested so.", "Energies are electronic ones, extrapolated to no smearing, with no zero-point, thermal or entropy terms and no spin–orbit coupling. They hold for this slab and coverage, and the slab's size wasn't varied for this case."], "doubts": ["Some of these results are doubtful; see the notes after them."], "reacting_bonds": {"site_and_mechanism": "over one Ti atom", "bonds_to_break": ["Si105–N119"], "pairs_that_the_search_drew_together": ["Si105–Ti82", "N119–Ti82"]}, "outcome": "One saddle was found on the path.", "values": [{"quantity": "barrier", "definition": "The energy of the saddle less that of the path's start.", "eV": {"r²SCAN+rVV10": 1.25, "rev-vdW-DF2": 1.24, "RPBE": 1.52}, "agreement": "The slab's 2 methods with dispersion span 0.01 eV, or 1% of r²SCAN+rVV10's value.", "zero_point_term_to_add_eV": {"r²SCAN+rVV10": -0.05}}, {"quantity": "saddle's energy from the gas", "definition": "The energy of the saddle less that of the reactants apart. It's negative where the saddle lies below the gas's level.", "eV": {"r²SCAN+rVV10": 0.04, "rev-vdW-DF2": 0.26, "RPBE": 2.2}, "agreement": "The slab's 2 methods with dispersion agree on the sign, and span 0.22 eV. RPBE, without dispersion, has the same sign as r²SCAN+rVV10."}, {"quantity": "reverse barrier", "definition": "The energy of the saddle less that of the path's end.", "eV": {"r²SCAN+rVV10": 0.61, "rev-vdW-DF2": 0.51, "RPBE": 0.42}, "agreement": "The slab's 2 methods with dispersion span 0.10 eV, or 16% of r²SCAN+rVV10's value.", "zero_point_term_to_add_eV": {"r²SCAN+rVV10": -0.03}}, {"quantity": "largest rise", "definition": "Each method's own largest rise from one state to a later one, between the reactants and the products, among the states that it calculated. In r²SCAN+rVV10 it's from the path's start to the saddle.", "eV": {"r²SCAN+rVV10": 1.25, "rev-vdW-DF2": 1.24, "RPBE": 2.2}, "agreement": "The slab's 2 methods with dispersion span 0.01 eV, or 1% of r²SCAN+rVV10's value.", "zero_point_term_to_add_eV": {"r²SCAN+rVV10": -0.05}}, {"quantity": "adsorption energy", "definition": "The energy of the path's start less that of the reactants apart. It's negative where the gas binds, before it reacts. Only places near the reacting sites were searched.", "eV": {"r²SCAN+rVV10": -1.21, "rev-vdW-DF2": -0.98, "RPBE": 0.68}, "agreement": "The slab's 2 methods with dispersion agree on the sign, and span 0.23 eV, or 19% of r²SCAN+rVV10's value. RPBE, without dispersion, has the opposite sign to r²SCAN+rVV10."}, {"quantity": "reaction energy", "definition": "The energy of the path's end less that of the reactants apart. It's negative where the step releases energy. The product is the minimum in which this path ends, and may not be the lowest.", "eV": {"rev-vdW-DF2": -0.25, "RPBE": 1.78}}, {"quantity": "reaction energy to the lowest product found", "definition": "The same equation's energy, to the lowest product of a separate search over sites and conformers, which a learned potential proposed and DFT relaxed. No path to that product was calculated. This case's series take this value. Its route or site, before it relaxed: with the molecule's Si brought to an N atom bonded to five Ti, and its N to a Ti atom bonded to five N. In it Ti90 is bonded to N77, N98, N99, N103 and N100; N100 is bonded to Si105, Ti88, Ti91, Ti87, Ti90 and Ti65; Si105 is bonded to N100, C106, C114 and C110; N119 is bonded to C120, C118 and Ti85.", "eV": {"rev-vdW-DF2": -0.65, "RPBE": 1.11}}], "notes": ["No rate is given, since the barrier or the vibrations that were calculated don't support one.", "rev-vdW-DF2's values are less sure, since the program warned of the path's start (density in vacuum).", "RPBE's values are less sure, since the program warned of the path's start and the saddle (density in vacuum)."], "states": {"about": "All of these are r²SCAN+rVV10's, unless a key names another method. An atom's number is its place in the cell, and a bonded neighbour is any atom within about 1.3 times the sum of the covalent radii, which at a saddle can be a mere contact. Energies count from the surface before the step, with any arriving gas far away. An imaginary wavenumber is from DFT's curvature along a direction that the optimiser's model gave, so its size is a lower limit. Where a molecule has no bound empty level, its LUMO is a state of its box. A d band's centre is taken from 10 eV below the Fermi level to 5 eV above. The dipole is the whole cell's, and is positive where its positive end is on top.", "in_order": [{"state": "the surface before the step", "is": "a minimum", "bonded_neighbours_Å": {"Ti82": "N69 2.00, N104 2.12, N95 2.12, N103 2.12, N94 2.12"}, "bader_charges_e": {"Ti82": 1.84}, "work_function_eV": 2.79, "d_band_centres_from_the_fermi_level_eV": {"Ti82": 0.6}, "dipole_e_Å": -0.14}, {"state": "the arriving gas", "is": "a molecule of SiC₅H₁₅N", "lengths_Å": {"Si105–N119": 1.73}, "bonded_neighbours_Å": {"Si105": "N119 1.73, C110 1.87, C106 1.87, C114 1.88", "N119": "C120 1.45, C118 1.45, Si105 1.73"}, "bader_charges_e": {"Si105": 3.02, "N119": -1.51}, "homo_lumo_gap_eV": {"r²SCAN+rVV10": 4.76}}, {"state": "the path's start", "is": "a minimum", "energy_eV": -1.21, "lengths_Å": {"Si105–N119": 1.79, "Si105–Ti82": 3.58, "N119–Ti82": 2.53}, "bonded_neighbours_Å": {"Ti82": "N69 2.08, N94 2.11, N95 2.12, N103 2.12, N104 2.13, N119 2.53", "Si105": "N119 1.79, C110 1.87, C114 1.87, C106 1.88", "N119": "C118 1.48, C120 1.48, Si105 1.79, Ti82 2.53"}, "bader_charges_e": {"Ti82": 1.88, "Si105": 2.98, "N119": -1.46, "sum over the atoms from the gas": -0.07}, "work_function_eV": 2.1, "dipole_e_Å": 0.29}, {"state": "the saddle", "is": "a saddle", "energy_eV": 0.04, "lengths_Å": {"Si105–N119": 1.97, "Si105–Ti82": 3.24, "N119–Ti82": 2.21}, "imaginary_wavenumber_per_cm": 136, "bonded_neighbours_Å": {"Ti82": "N94 2.08, N69 2.11, N103 2.12, N95 2.14, N104 2.19, N119 2.21", "Si105": "C114 1.91, C106 1.94, C110 1.97, N119 1.97, N104 2.12", "N119": "C120 1.47, C118 1.47, Si105 1.97, Ti82 2.21"}, "bader_charges_e": {"Ti82": 1.91, "Si105": 2.9, "N119": -1.36, "sum over the atoms from the gas": -0.07}, "work_function_eV": 2.84, "dipole_e_Å": -0.19, "other_bonds_since_the_reactants": "Ti79–C110, Ti79–H112 and N104–Si105 formed"}, {"state": "the path's end", "is": "a minimum", "lengths_Å": {"Si105–N119": 3.03, "Si105–Ti82": 3.26, "N119–Ti82": 2.06}, "bonded_neighbours_Å": {"Ti82": "N94 2.03, N119 2.06, N103 2.12, N95 2.14, N69 2.22, N104 2.30", "Si105": "N104 1.76, C106 1.88, C114 1.88, C110 1.93", "N119": "C120 1.44, C118 1.44, Ti82 2.06"}, "bader_charges_e": {"Ti82": 1.96, "Si105": 2.96, "N119": -1.15, "sum over the atoms from the gas": 0.12}, "work_function_eV": 2.63, "dipole_e_Å": -0.06, "other_bonds_since_the_reactants": "Ti79–C110 and N104–Si105 formed"}]}, "structures": {"about": "Positions in Å of the reacting groups and the atoms that hold them, with the vacuum along +z. The slab is periodic in its plane, so two bonded atoms may be printed a cell apart. The minima and saddles are r²SCAN+rVV10's.", "the path's start": "N69 9.94 4.14 10.26; Ti79 9.11 8.30 12.22; Ti82 9.95 4.13 12.34; N94 10.36 2.06 12.36; N95 12.02 4.56 12.39; N103 7.86 3.72 12.38; N104 9.53 6.22 12.39; Si105 9.71 5.38 15.69; C106 9.78 5.10 17.54; H107 10.76 4.76 17.88; H108 9.57 6.05 18.04; H109 9.03 4.38 17.89; C110 11.07 6.58 15.25; H111 11.57 6.96 16.14; H112 10.70 7.44 14.69; H113 11.85 6.09 14.65; C114 7.97 5.95 15.28; H115 7.95 6.91 14.76; H116 7.36 6.04 16.18; H117 7.45 5.21 14.65; C118 11.33 3.28 15.21; N119 10.01 3.82 14.85; C120 9.01 2.81 15.22; H121 12.13 3.97 14.94; H122 11.49 2.33 14.67; H123 11.40 3.05 16.28; H124 8.01 3.14 14.94; H125 9.04 2.58 16.29; H126 9.23 1.88 14.68", "the saddle": "N69 9.94 4.15 10.25; Ti79 9.12 8.32 12.28; Ti82 9.94 4.10 12.36; N94 10.36 2.06 12.39; N95 12.03 4.56 12.33; N103 7.86 3.72 12.35; N104 9.54 6.22 12.69; Si105 9.30 6.13 14.79; C106 9.92 6.11 16.64; H107 10.95 6.45 16.74; H108 9.31 6.82 17.21; H109 9.84 5.15 17.14; C110 9.46 8.09 14.88; H111 9.00 8.33 15.84; H112 8.94 8.83 14.23; H113 10.50 8.41 14.94; C114 7.42 5.90 15.03; H115 6.94 6.88 15.12; H116 7.30 5.38 15.98; H117 6.80 5.31 14.34; C118 11.26 4.05 15.12; N119 9.92 4.28 14.56; C120 9.04 3.29 15.20; H121 11.95 4.84 14.84; H122 11.66 3.09 14.75; H123 11.23 3.98 16.21; H124 8.03 3.35 14.78; H125 8.98 3.44 16.28; H126 9.43 2.29 15.02", "the path's end": "N69 9.94 4.15 10.28; Ti79 9.09 8.40 12.26; Ti82 9.96 4.01 12.50; N94 10.37 2.03 12.30; N95 12.02 4.55 12.37; N103 7.87 3.72 12.37; N104 9.52 6.26 12.69; Si105 9.45 6.59 14.41; C106 11.14 6.41 15.24; H107 11.87 5.85 14.65; H108 11.55 7.39 15.48; H109 11.03 5.84 16.17; C110 9.11 8.42 14.89; H111 9.07 8.29 15.98; H112 8.14 8.86 14.62; H113 9.90 9.15 14.71; C114 7.94 5.80 15.22; H115 7.17 6.56 15.40; H116 8.22 5.36 16.18; H117 7.50 4.98 14.64; C118 11.30 3.18 15.06; N119 10.03 3.62 14.51; C120 9.02 2.74 15.05; H121 12.12 3.82 14.74; H122 11.53 2.14 14.74; H123 11.29 3.16 16.16; H124 8.02 3.03 14.75; H125 9.05 2.70 16.15; H126 9.19 1.68 14.72"}, "notes_on_the_results": {"doubts": ["Another proposed path, which might be lower, came to nothing in DFT. It reacted in another way first.", "The program warned of the electronic state or energy of the path's start (density in vacuum)."]}, "run_times": ["search for the step's paths with the learned potential PET-MAD and D3(BJ) (126 atoms): 3,033 s on 16 vCPUs (Intel Xeon).", "first guesses at the step's saddles with the learned potential PET-MAD and D3(BJ) (126 atoms): 513 s on 16 vCPUs (AMD EPYC).", "searches for saddles and their ends with a learned potential, and not DFT, 3 runs (126 atoms): 32 to 202 s each on one shared H100.", "turning groups about their bonds, with no energies: 3 s on 4 vCPUs (AMD EPYC).", "relaxations with a learned potential, and not DFT, 2 runs (126 atoms): 31 to 80 s each on one shared H100.", "checks of the proposed structures with the learned potential PET-MAD and D3(BJ), 2 runs (126 atoms): 14 to 146 s each on 8 vCPUs (Intel Xeon).", "r²SCAN+rVV10 relaxation in our DFT code, with the learned potential PET-MAD choosing the steps, 9 runs (104 to 126 atoms): 171 to 771 s each on 16 vCPUs (AMD EPYC).", "r²SCAN+rVV10 single point in our DFT code, with a search for lower electronic states, 12 runs (104 to 126 atoms): 690 to 1,356 s each on 16 vCPUs (AMD EPYC).", "r²SCAN+rVV10 relaxation of a molecule in our DFT code, with the learned potential PET-MAD choosing the steps (22 atoms): 36 s on 8 vCPUs (AMD EPYC).", "r²SCAN+rVV10 single point of a molecule in our DFT code, with a search for lower electronic states (22 atoms): 35 s on 8 vCPUs (AMD EPYC).", "r²SCAN+rVV10 search for saddles and their ends in our DFT code, with the learned potential PET-MAD choosing the steps (126 atoms): 5,914 s on 16 vCPUs (AMD EPYC).", "search for the lowest product with the learned potential PET-MAD and D3(BJ) (126 atoms): 750 s on 16 vCPUs (AMD EPYC).", "rev-vdW-DF2 single point in our DFT code, with a search for lower electronic states, 2 runs (104 to 126 atoms): 604 to 659 s each on 16 vCPUs (AMD EPYC).", "RPBE single point in our DFT code, with a search for lower electronic states, 2 runs (104 to 126 atoms): 472 to 493 s each on 16 vCPUs (AMD EPYC).", "rev-vdW-DF2 single point of a molecule in our DFT code, with a search for lower electronic states (22 atoms): 20 s on 8 vCPUs (AMD EPYC).", "RPBE single point of a molecule in our DFT code, with a search for lower electronic states (22 atoms): 12 s on 8 vCPUs (AMD EPYC).", "rev-vdW-DF2 single points on 3 structures in our DFT code, with a search for lower electronic states (126 atoms): 1,529 s on 16 vCPUs (AMD EPYC).", "RPBE single points on 3 structures in our DFT code, with a search for lower electronic states (126 atoms): 1,400 s on 16 vCPUs (AMD EPYC).", "r²SCAN+rVV10 force constants by finite differences in our DFT code, 4 runs (104 to 126 atoms): 1,630 to 3,848 s each on 16 vCPUs (AMD EPYC).", "r²SCAN+rVV10 force constants by finite differences in our DFT code (22 atoms): 260 s on 8 vCPUs (AMD EPYC)."]}